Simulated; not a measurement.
{"material": "amorphous In₇₁Ga₁₆Zn₁₃ oxide", "nominal_atomic_percent": {"Ga": 6.57, "In": 29.16, "O": 58.93, "Zn": 5.34}, "how_its_cells_were_made": "The learned potential PET-MAD-S 1.6 cooled 6 melts of about 101 atoms (starting temperature 2900 to 3400 K) at 65 to 75 K/ps, with its pressure corrected to DFT's, to 45% of their starting temperature, and then to 300 K in a few ps. VASP, in r²SCAN+rVV10 without spin, then relaxed each glass's atoms and volume at 0 K. Springs kept the hot anions from pairing. So fast a quench leaves more disorder than a real glass has, and the composition may really crystallise or unmix.", "cell": "Number 3 of 6. One cell's values scatter about the glass's.", "atoms_in_the_cell": {"Ga": 7, "In": 29, "O": 59, "Zn": 5}, "structure": {"method": "A learned potential's quench, last relaxed in r²SCAN+rVV10 by our DFT code.", "cubic_cell_side_angstrom": 10.873, "positions_angstrom": {"Ga": [[9.2, 9.49, 0.45], [7.79, 1.8, 10.74], [6.47, 4.94, 9.72], [8.86, 6.17, 8.09], [1.93, 0.22, 9.67], [10.07, 3.74, 6.19], [4.96, 9.53, 3.29]], "In": [[4.87, 3.53, 2.16], [4.71, 10.65, 7.44], [2.33, 9.56, 5.16], [1.62, 6.43, 5.93], [1.54, 3.27, 0.69], [7.67, 10.33, 8.22], [7.83, 8.62, 5.46], [7.41, 0.14, 2.8], [10.38, 1.88, 8.7], [9.89, 5.75, 3.7], [9.85, 0.59, 5.27], [7.32, 2.77, 7.66], [1.76, 6.54, 2.46], [5.19, 1.68, 4.8], [1.8, 3.37, 3.9], [7.14, 5.09, 5.39], [1.98, 1.83, 6.79], [4.27, 2.82, 9.79], [4.03, 6.08, 0.29], [4.37, 6.21, 4.14], [4.88, 10.75, 0.0], [5.58, 7.6, 7.51], [6.82, 7.91, 10.49], [8.2, 3.2, 2.87], [10.59, 8.92, 8.05], [1.21, 5.14, 8.94], [4.22, 4.45, 6.9], [7.04, 6.85, 2.55], [9.13, 4.69, 0.17]], "O": [[0.6, 2.48, 5.37], [3.09, 3.08, 7.92], [8.56, 1.12, 9.18], [3.84, 8.78, 7.17], [0.73, 4.7, 2.72], [8.67, 9.69, 3.93], [2.62, 7.43, 4.32], [5.94, 3.3, 5.88], [2.83, 4.53, 10.25], [3.52, 5.3, 2.33], [0.22, 4.66, 10.7], [3.52, 2.36, 0.89], [1.14, 1.95, 2.31], [5.78, 10.07, 1.73], [9.22, 9.9, 6.74], [5.57, 7.21, 1.12], [6.05, 5.03, 3.46], [3.65, 2.41, 3.6], [6.38, 9.38, 6.74], [10.57, 6.71, 8.38], [6.35, 1.0, 7.47], [6.4, 2.19, 2.86], [5.98, 10.73, 4.37], [0.21, 3.65, 7.86], [1.38, 9.23, 9.44], [7.85, 3.54, 9.74], [9.02, 9.15, 9.51], [6.0, 9.54, 9.47], [2.93, 4.77, 5.21], [5.32, 6.06, 6.11], [2.64, 6.17, 7.79], [1.19, 8.42, 6.59], [8.13, 6.78, 4.42], [10.79, 9.9, 1.32], [9.13, 1.36, 3.43], [3.69, 0.64, 9.12], [9.08, 2.69, 1.0], [5.96, 1.62, 10.59], [3.23, 10.08, 3.33], [0.89, 0.46, 7.91], [9.2, 2.06, 6.69], [8.36, 0.22, 0.91], [5.59, 3.92, 8.45], [0.01, 7.43, 3.04], [5.64, 7.94, 3.89], [8.5, 5.24, 2.07], [10.8, 5.4, 5.59], [8.4, 4.62, 7.14], [2.32, 7.29, 0.63], [0.83, 1.61, 10.34], [2.79, 10.54, 0.51], [5.41, 6.59, 9.34], [5.48, 4.43, 0.32], [7.74, 7.3, 7.22], [8.21, 8.12, 1.18], [0.57, 10.43, 4.47], [3.45, 0.57, 5.93], [8.01, 6.11, 9.83], [8.87, 4.03, 4.62]], "Zn": [[1.55, 9.02, 0.61], [10.47, 9.25, 3.25], [2.44, 8.1, 8.25], [2.76, 0.81, 2.22], [10.32, 1.11, 1.77]]}}, "density": {"method": "The volume that VASP's r²SCAN+rVV10 gave after the learned potential's quench.", "known_error": "It was 4% from the measured density (root mean square) in 45 oxide glasses and dense films.", "g_per_cm3": 6.57}, "thermal_conductivity": {"method": "Calculated by the harmonic theory of Allen and Feldman, in r²SCAN+rVV10 without spin, by our plane-wave PAW DFT code. That relaxed the cell's atoms again at its volume, to 0.003 eV/Å, and found its force constants by perturbation theory, at 500 eV and Γ. They were interpolated to 4×4×4 wavevectors, with the long-ranged forces of the Born charges. A mode's diffusivity sums its couplings to the others by the heat flux, and we gave that sum's delta function a Gaussian's standard deviation of 0.99 meV, which is four spacings of the lower half of the modes. The modes have Bose–Einstein statistics, and the structure is frozen at every temperature. Anharmonicity, the long free paths of sound waves, any electrons' heat and a film's interfaces are left out.", "known_error": "It usually reads low, and it failed its check on films. For about 55 bulk oxide glasses at room temperature, it gave a median 0.8 of the measured value, and 0.65 to 1.1 for eight in ten. About a quarter of those were measured as diffusivities, which we multiplied by our own heat capacities. For 19 oxide and nitride films the median was 0.8 too, but that range was 0.5 to 1.6, and it predicted the changes between one laboratory's films no better than assuming none. In–Zn and In–Ga–Zn oxides read 0.45 to 0.75, and no oxide of Hf or Zr could be checked. Other temperatures are nearly unchecked, and the cold values can be much lower still, as Si₃N₄'s was at 100 K.", "at_300_k_w_per_m_k": 0.82, "along_x_y_and_z_at_300_k_w_per_m_k": [0.844, 0.814, 0.803], "by_temperature_w_per_m_k": {"100 K": 0.468, "150 K": 0.612, "200 K": 0.709, "250 K": 0.775, "300 K": 0.82, "400 K": 0.874, "500 K": 0.903, "600 K": 0.92}}, "dielectric_response": {"method": "Perturbation theory in r²SCAN+rVV10 by our DFT code, on a shifted 2×2×2 mesh, with the ions' part from the harmonic modes at Γ. One soft mode can dominate that part in a cell.", "known_error": "These weren't themselves checked against measurements. In 356 oxide cells both constants were a median 2% above those of a method in VASP, whose static constant erred by about 25% against measured oxides. That one was 1.6 to 1.8 times too high for five of nine films with much La or Zr, and only 0.4 to 0.6 of the four highest measured constants, those of Nb₂O₅, SrTa₂O₆, LaLuO₃ and a bismuth borate.", "electronic_dielectric_constant": 4.37, "static_dielectric_constant": 17.2, "mean_born_charges_e": {"Ga": 2.95, "In": 3.25, "O": -2.13, "Zn": 2.21}}, "run_times": ["r²SCAN+rVV10 relaxation, perturbation theory with a field and Allen–Feldman sums in our DFT code (100 atoms): 713 s on 16 vCPUs (AMD EPYC)."]}